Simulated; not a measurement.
{"step": "cyclo[C(CH2)CHCHCHCH]* → cyclo[C(CH2)CCHCHCH]* + H*", "face": "ScSi(010)", "about": "Part of a network of reactions for the thermal atomic layer deposition of ScSi on itself. The slab was cut from the crystal at rev-vdW-DF2's lattice (a = 3.975, b = 9.870, c = 3.658 Å), and is 7.6 Å thick, with its lowest 50% of atoms held and Sc and Si outermost. In rev-vdW-DF2 it had the lowest surface energy of 26 endings of 9 low-index faces that aren't polar, each in its smallest cell, at chemical potentials midway between those of the film's equilibria with its two neighbouring solids. In rev-vdW-DF2's tests of this slab with Cl, CO and an adatom, a finer k-mesh than the energies' moved an energy of adsorption by up to 0.01 eV (0.6%), a wider cell (where the site was the same) by 0.007 eV (0.3%), and more held layers by 0.02 eV (1.1%), where the percentages are of those energies' mean size. Its low work function can bring the program's warning of density in the vacuum, but 7.5 Å more vacuum moved the energies of HN(CH₃)₂, CH₃ and Br by at most 0.001 eV (0.1% of their binding).", "method": "Plane-wave PAW DFT in our DFT code. rev-vdW-DF2 made the structures and vibrations, from starts that learned potentials proposed, and r²SCAN+rVV10, optB88-vdW and RPBE are single points on those structures. optB88-vdW is close kin to rev-vdW-DF2, so their agreement shows little, and RPBE has no dispersion, so it binds large fragments too weakly. A star marks what is adsorbed. Each fragment is alone in its cell on a clean face, where a film that grows is crowded and rough. Energies are electronic, with no zero-point energy unless they say so. The slab is Sc32Si32, with its lowest 32 atoms held, in a cell of 1.16 nm² by 25 Å, with a dipole correction. Its k-mesh is 2×2 shifted for structures and 3×3 for energies, which are extrapolated from a Gaussian smearing of 0.2 eV. Each energy had a search for lower electronic states. rev-vdW-DF2's also tested for a magnet, and the other methods have spin only where it found one. Wavenumbers are with the slab held still, so by the reduced mass the stretch of a bond to one of its atoms is too low, by up to about half where that atom is much the lighter. Reactants and products are each at their lowest found, and apart, from runs that aren't among those timed here. Free molecules and solids were relaxed in rev-vdW-DF2 too, in cells and meshes of their own, and each method has one cutoff for them and the slab. Atoms count as bonded within 1.22 times the sum of their covalent radii plus 0.1 Å, and hollows of different stacking aren't told apart.", "search": "The learned potential PET-MAD began 18 scans and 40 guesses with the bonds half made, and refined the lowest, which it also tried at 24 other places. Another learned potential climbed from 32 copies of the lowest tops. DFT tried 3 of the lowest paths, and a lower one may exist. Moves between sites and conformers are taken to be faster than the step. One calculator jumped between all these structures, which is the likely cause of any warning on its trajectory's energy.", "known_errors": ["Against 15 barriers of small molecules on Ru, Rh, Ir and NiAl, derived from measurements (three are those of functionals that match molecular beams, one of them RPBE), the mean absolute error was 0.41 eV (46% of the mean size) in rev-vdW-DF2, 0.50 (55%) in r²SCAN+rVV10, 0.35 (39%) in optB88-vdW and 0.16 (18%) in RPBE. On average rev-vdW-DF2 put the 7 from the gas 0.56 eV (77%) too low, the 5 splittings on the surface 0.29 eV (31%) too low and the 3 recombinations 0.28 eV (22%) too high. In rev-vdW-DF2, 29 differences between them of over 0.2 eV (0.87 on average) were 58% off, and 86% had the right sign. So rev-vdW-DF2 missed our pass mark (0.2 eV and 25%, with differences under 50% off and 85% right in sign). RPBE met it. Trends between faces are barely tested. No measured case had a halogen, a precursor or a large ligand, or was on Mo or a silicide.", "A random 162 steps were searched again on PET-MAD alone, about three times as hard and from another seed. In rev-vdW-DF2 its top was over 0.1 eV lower (about 14% of a typical barrier) in 24, and that much higher in 11. Only 10 of the lower ones were converged saddles that lead to the products, and those were at most 0.5 eV lower.", "As a test of the program alone, VASP made r²SCAN+rVV10 single points on the same structures for 1099 steps of smaller fragments without spin. Its barriers differed from our DFT code's by a mean 0.004 eV (0.6% of their mean size), and by at most 0.03."], "outcome": "The top is a saddle that was converged on DFT's forces, with a negative curvature along its mode. DFT relaxations from its two sides gave the structures before and after it. Those could stop at 0.05 eV/Å, so either may be a shelf and no true minimum.", "top_above_the_reactants_eV": {"rev-vdW-DF2": 1.55, "r²SCAN+rVV10": 1.67, "optB88-vdW": 1.62, "RPBE": 1.77, "range": "0.22 eV, 13% of their mean size (0.12 eV without RPBE)"}, "top_above_the_free_molecule_eV": {"rev-vdW-DF2": -1.57, "r²SCAN+rVV10": -1.68, "optB88-vdW": -1.58, "RPBE": -0.27, "range": "1.41 eV, 111% of their mean size (0.11 eV without RPBE)", "signs": "agree"}, "reaction_energy_eV": {"rev-vdW-DF2": 0.52, "r²SCAN+rVV10": 0.55, "optB88-vdW": 0.49, "RPBE": 0.64, "range": "0.15 eV, 27% of their mean size (0.06 eV without RPBE)", "signs": "agree"}, "rates": {"about": "By transition-state theory, at kT/h over the highest in free energy of the top and the two sides, with no tunnelling, diffusion or count of equivalent paths. Where two fragments meet, a constant is per site, and is to be multiplied by both coverages. The adsorbate's atoms vibrate harmonically on a rigid slab, with imaginary modes and those under 50 cm⁻¹ raised to that, which understates the entropy of what is loosely bound.", "°C": [200, 300, 400], "forward": {"rev-vdW-DF2_zero_point_change_to_the_top_eV": -0.19, "rev-vdW-DF2_prefactor_over_the_top_at_300_°C_per_s": "3.4e+12", "log10_rate_constant_per_s": {"rev-vdW-DF2": [-2.0, 0.6, 2.5], "r²SCAN+rVV10": [-3.3, -0.5, 1.5], "optB88-vdW": [-2.8, -0.1, 1.9], "RPBE": [-4.3, -1.3, 0.8], "range": [2.3, 1.9, 1.7], "range_without_RPBE": [1.3, 1.1, 1.0]}}, "backward": {"rev-vdW-DF2_zero_point_change_to_the_top_eV": -0.03, "rev-vdW-DF2_prefactor_over_the_top_at_300_°C_per_s": "1.2e+13", "log10_rate_constant_per_s": {"rev-vdW-DF2": [2.4, 4.3, 5.6], "r²SCAN+rVV10": [1.3, 3.4, 4.9], "optB88-vdW": [1.2, 3.3, 4.8], "RPBE": [1.3, 3.4, 4.9], "range": [1.2, 1.0, 0.8], "range_without_RPBE": [1.2, 1.0, 0.8]}}, "from_the_gas": {"about": "Of an ideal gas that is trapped at every collision, and then either leaves or takes this step, on 15 sites a nm².", "collisions_per_site_and_s_at_10_Pa": [9100.0, 8300.0, 7700.0], "log10_chance_per_collision": {"rev-vdW-DF2": [0.0, 0.0, 0.0], "r²SCAN+rVV10": [0.0, 0.0, 0.0], "optB88-vdW": [0.0, 0.0, 0.0], "RPBE": [-0.7, -1.3, -1.7], "range": [0.7, 1.3, 1.7], "range_without_RPBE": [0.0, 0.0, 0.0]}}}, "in_rev-vdW-DF2": {"apart": {"cyclo[C(CH2)CHCHCHCH]*": "C to 1 Sc (×6)", "cyclo[C(CH2)CCHCHCH]*": "C to 2 Sc (×2); C to 1 Sc (×4)", "H*": "H to 2 Sc"}, "along_the_path": {"before": {"eV_against_the_top_on_the_structures_mesh": -1.42, "parting_C5–H6_Å": 1.1, "bonded": "C to 1 Sc (×6)"}, "top": {"eV_against_the_top_on_the_structures_mesh": 0.0, "parting_C5–H6_Å": 1.57, "bonded": "C to 2 Sc (×2); C to 1 Sc (×4); H to 1 Sc"}, "after": {"eV_against_the_top_on_the_structures_mesh": -0.56, "parting_C5–H6_Å": 2.41, "bonded": "C to 2 Sc (×2); C to 1 Sc (×4); H to 2 Sc and 1 Si"}}, "at_the_top": {"bonds_to_the_slab_Å": {"C1–Sc(s)": [2.34, 2.71], "C4–Sc(s)": [2.67], "C5–Sc(s)": [2.37, 2.5], "H6–Sc(s)": [1.92], "C7–Sc(s)": [2.48], "C9–Sc(s)": [2.5], "C11–Sc(s)": [2.61]}, "own_bonds_Å": {"C1–C4": 1.49, "C4–C5": 1.45, "C5–C7": 1.45, "C7–C9": 1.42, "C4–C11": 1.42, "C9–C11": 1.43}, "bader_charge_e": -1.79, "bader_charges_e": {"C1": -0.43, "C4": -0.12, "C5": -0.47, "C7": -0.17, "C9": -0.18, "C11": -0.15}, "work_function_eV": {"clean": 2.93, "with_it": 3.4}, "d_band_centre_of_the_bonded_atoms_when_clean_eV": 1.38, "largest_move_of_a_slab_atom_Å": 0.46, "wavenumbers_cm-1": "1149i 93 122 189 212 252 286 359 387 433 499 576 619 647 714 765 811 825 913 951 988 1019 1052 1107 1194 1247 1324 1356 1371 1409 1498 2817 2852 3096 3110 3127", "structure_Å": "C1 0.00 0.00 1.95; H2 0.97 0.07 2.49; H3 -0.50 -0.88 2.41; C4 -0.83 1.22 2.15; C5 -2.25 1.29 1.86; H6 -2.24 -0.03 1.00; C7 -2.71 2.53 2.42; H8 -3.75 2.87 2.46; C9 -1.60 3.28 2.88; H10 -1.62 4.27 3.34; C11 -0.44 2.47 2.70; H12 0.57 2.73 3.03; Sc(s) 1.32 0.63 0.12; Sc(s) -0.92 -1.80 0.14; Sc(s) -1.45 3.14 0.39; Sc(s) -3.78 0.71 0.14"}}, "notes": ["No barrier was sought between the gas and its adsorbed state."], "run_times": ["a search for a fragment's poses with the learned potential PET-MAD (76 atoms): 700 s on 16 vCPUs (Intel Xeon).", "a search for a step's saddles with the learned potential PET-MAD (76 atoms): 948 s on 16 vCPUs (Intel Xeon).", "rev-vdW-DF2 search for a saddle and its ends in our DFT code, with the learned potential PET-MAD choosing the steps (76 atoms): 706 s on 16 vCPUs (Intel Xeon).", "rev-vdW-DF2 relaxation of a slab in our DFT code (64 atoms): 66 s on 16 vCPUs (Intel Xeon).", "rev-vdW-DF2 single point on a slab in our DFT code, with a search for lower electronic states, 3 runs (64 to 76 atoms): 26 to 242 s each on 16 vCPUs (AMD EPYC, Intel Xeon).", "r²SCAN+rVV10 single point on a slab in our DFT code, with a search for lower electronic states, 2 runs (64 to 76 atoms): 99 to 437 s each on 16 vCPUs (AMD EPYC, Intel Xeon).", "optB88-vdW single point on a slab in our DFT code, with a search for lower electronic states, 2 runs (64 to 76 atoms): 34 to 107 s each on 16 vCPUs (AMD EPYC, Intel Xeon).", "RPBE single point on a slab in our DFT code, with a search for lower electronic states, 2 runs (64 to 76 atoms): 45 to 48 s each on 16 vCPUs (AMD EPYC, Intel Xeon).", "searches for saddles and their ends with a learned potential, and not DFT (76 atoms): 23 s on one shared H100.", "rev-vdW-DF2 force constants of an adsorbate by finite differences in our DFT code, 2 runs (76 atoms): 626 to 634 s each on 16 vCPUs (AMD EPYC, Intel Xeon)."]}